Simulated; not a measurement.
{"formula": "Ca2PbHgCl8", "space_group": "P2/m", "property": "spin–orbit splittings at the band edges", "method": {"name": "r²SCAN with spin–orbit coupling", "program": "dft", "known_error": "In our tests on 11 semiconductors with no atom heavier than tellurium, r²SCAN's split-off energies were typically 5% under the measured ones (in Carrier and Wei, arXiv:cond-mat/0403409), while its gaps are usually too narrow, and its spin splittings have had only one test against measurement (Sakano et al., arXiv:1205.3005)."}, "notes": ["The bands, and so the gap, were made self-consistent with spin–orbit coupling, with no atom moved.", "The crystal has an inversion, which with time reversal keeps every level twofold, so no band's spins are split.", "Coordinates of k are in the reciprocal axes of the conventional cell.", "The remaining notes are on the crystal's structure and ground state.", "Without spin–orbit coupling, the gap in r²SCAN+rVV10 of a halide of Tl or Pb is typically about 10% too narrow."], "values": {"r²SCAN_gap_without_the_coupling_eV": 2.98, "r²SCAN_gap_with_the_coupling_eV": 2.97, "valence_top_at": "zone-boundary point k = (0.5, 0.5, 0)", "conduction_bottom_at": "zone-boundary point k = (0.5, 0, −0.5)", "valence_spin_splitting_meV": 0, "valence_spin_splitting_coefficient_α_eV_Å": 0, "conduction_spin_splitting_meV": 0, "conduction_spin_splitting_coefficient_α_eV_Å": 0}, "structure": {"cell": {"a": 6.203, "b": 8.319, "c": 6.483, "beta": 90.24}, "sites": [["Ca", "2i", 0, 0.2571, 0], ["Pb", "1g", 0.5, 0, 0.5], ["Hg", "1h", 0.5, 0.5, 0.5], ["Cl", "2m", 0.2341, 0, 0.8605], ["Cl", "2n", 0.2452, 0.5, 0.8438], ["Cl", "4o", 0.2532, 0.2674, 0.3467]], "relaxed_in": "r²SCAN+rVV10", "starting_structure": "a calculated one from the Alexandria database"}, "ground_state": {"method": "r²SCAN+rVV10", "program": "dft", "energy_above_hull_meV_per_atom": 47, "magnetic_order": "none"}, "notes_on_the_results": {"notes": ["Without the coupling, neither edge is a threefold level that lies clear of the other bands, so no split-off energy is given."]}, "run_times": {"this_property": ["r²SCAN single point, 2 runs (12 atoms): 12 s (36 k-points) and 26 s (108 k-points) on 4 vCPUs (Intel Xeon).", "r²SCAN single point with band energies (12 atoms, 36 k-points, bands at 73 k-points): 14 s on 16 vCPUs (Intel Xeon).", "r²SCAN single point with band energies, 2 runs (12 atoms, 36 k-points): 14 s (bands at 10 k-points) and 22 s (bands at 36 k-points) on 4 vCPUs (Intel Xeon).", "r²SCAN+SOC single point with band energies (12 atoms, 36 k-points, with a search for the band edges over many further k-points): 30 s on 16 vCPUs (Intel Xeon).", "Together these used 17 vCPU-minutes."]}}